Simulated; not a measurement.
{"formula": "CeFe4P12", "space_group": "Im-3", "property": "the elastic constants, and the bulk, shear and Young's moduli", "method": {"name": "small strains, starting from the crystal as relaxed in AM05", "program": "VASP 6.6.1", "run_in": "AM05", "as_run": ["VASP strained the relaxed crystal, in AM05."], "in_general": "The cell is strained slightly along each independent direction, its atoms are relaxed, and the elastic constants are read from the stresses, in the ground state's own method and magnetic order. The moduli are Hill's means for a dense polycrystal at 0 K. They say how a perfect crystal gives at first, and nothing of when it yields or breaks. Our DFT code, VASP or ABINIT gives the forces and stresses, and our own scripts fit the constants to them. Outside our DFT code they also relax the atoms, and they correct VASP's stress for its cutoff."}, "notes": ["VASP strained the relaxed crystal, in AM05."], "structure": {"cell": {"a": 7.674}, "sites": [["Ce", "2a", 0, 0, 0], ["Fe", "8c", 0.25, 0.25, 0.25], ["P", "24g", 0, 0.1529, 0.3505]], "relaxed_in": "AM05", "starting_structure": "a calculated one from the Materials Project"}, "values": {"bulk_modulus_in_GPa": 184, "shear_modulus_in_GPa": 145, "Young's_modulus_in_GPa": 344}, "notes_on_the_results": {"notes": ["Elastic constants in GPa (atoms relaxed under strains of about 1%): C₁₁ = 395, C₁₂ = 78.1, C₄₄ = 137.", "A polycrystal, by Hill's mean: bulk modulus 184 GPa, shear modulus 145 GPa, Young's modulus 344 GPa, Poisson's ratio 0.19."]}, "run_times": {"this_calculation": ["The learned potential PET-OMat, finite-difference Hessian to precondition DFT's relaxation, 2 runs (17 atoms): 10 s each on 4 vCPUs (Intel Xeon).", "VASP, AM05 relaxation in a fixed cell for the elastic constants, 2 runs (17 atoms, 9×9×9 k-mesh, 3 steps): 50 to 62 min each on 32 vCPUs (AMD EPYC).", "Together these used 60 vCPU-hours."]}}